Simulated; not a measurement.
{"formula": "Ba2NbMoO6", "space_group": "Fm-3m", "property": "band gap", "method": {"name": "HSE06, without phonons or spin–orbit coupling", "program": "dft", "known_error": "In our one test on a magnet of a 4d or 5d metal HSE06's gap was about 2 eV wider than the measured one, and in 44 magnetic insulators of 3d metals it missed by 0.7 eV on average."}, "notes": ["Whether the gap is direct is judged in the zone of the magnetic cell, which is twice as large as the crystal's primitive cell and folds its bands.", "An atomic sphere holds only a third to three quarters of a 4d or 5d ion's spin.", "The remaining notes are on the crystal's structure and ground state.", "The gap in r²SCAN+U may be too narrow, but a U on Mo or W can also open a gap in a crystal that is really a metal.", "r²SCAN+U can choose the wrong magnetic order, or give one to a crystal that really has none."], "caution": "Some of these results are doubtful; see the notes after them.", "values": {"band_gap_eV": 1.18, "gap_type": "indirect", "least_direct_gap_eV": 1.68, "sizes_of_the_largest_moments_within_atomic_spheres_μB": {"Mo": 1.59}}, "structure": {"cell": {"a": 8.228}, "sites": [["Ba", "8c", 0.25, 0.25, 0.25], ["Nb", "4a", 0, 0, 0], ["Mo", "4b", 0.5, 0.5, 0.5], ["O", "24e", 0.2426, 0, 0]], "relaxed_in": "r²SCAN+U (U = 2.7 eV on Mo)", "starting_structure": "a calculated one from the Alexandria database"}, "ground_state": {"method": "r²SCAN+U", "program": "dft", "energy_above_hull_meV_per_atom": 0, "band_gap_eV": 1.41, "magnetic_order": "antiferromagnetic"}, "notes_on_the_results": {"notes": ["HSE06 can hold up moments and open a false gap in a compound of a 4d or 5d metal that is really a metal, as many ruthenates and molybdates are.", "The remaining notes are on the crystal's structure and ground state.", "The lowest calculated mixture of competing phases rests on the fitted energy of Mo, with which that metal's compounds are usually off by 0.1 eV for each of its atoms, and seldom by over 0.3. Alloys and other metal-rich compounds of Mo are left out in r²SCAN+U, and one of them might lower the mixture."]}, "run_times": {"this_property": ["HSE06 single point, 2 runs (20 atoms, 32 k-points, spin-polarised): 21 to 26 s each on 16 vCPUs (AMD EPYC).", "PBEsol+U single point (20 atoms, 8 k-points, spin-polarised): 9 s on 4 vCPUs (AMD EPYC).", "Together these used 13 vCPU-minutes."]}}